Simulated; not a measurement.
{"formula": "SrSn2F6", "space_group": "C2/c", "property": "electric field gradients and quadrupole couplings", "method": {"name": "r²SCAN", "program": "dft", "known_error": "In our tests on 74 crystals, 83 quadrupole couplings of various elements lay typically 10% from the measured ones, and within 25% four times in five, though small ones can be far off."}, "notes": ["The gradients are for atoms at rest. Vzz is the tensor's principal value of largest size. A coupling is the size of eQVzz/h, for the isotope's tabulated quadrupole moment Q (Stone, IAEA, INDC(NDS)-0833, 2021). A site's number counts its element's sites in the structure's order.", "Spin–orbit coupling is left out, which can move the gradients at and beside Sn. In our tests it moved some heavy elements' by next to nothing, and Bi's in Bi₂Se₃ by over half.", "The remaining notes are on the crystal's structure and ground state.", "The gap of a halide in r²SCAN is typically 25 to 35% too narrow, by our tests."], "caution": "The crystal's structure or ground state is in some doubt; see the notes after the results.", "values": {"sites": {"Sr": {"Vzz_1e21_V_per_m2": 4.27, "asymmetry": 0.14, "Vzz_axis": "at 80° to its shortest bond (to F)", "isotope": "87Sr", "quadrupole_coupling_size_MHz": 31.5, "highest_NQR_line_MHz": 5.24}, "Sn": {"Vzz_1e21_V_per_m2": -21.7, "asymmetry": 0.35}, "F1": {"Vzz_1e21_V_per_m2": 6.76, "asymmetry": 0.48}, "F2": {"Vzz_1e21_V_per_m2": 8.21, "asymmetry": 0.31}, "F3": {"Vzz_1e21_V_per_m2": 5.63, "asymmetry": 0.4}}}, "structure": {"cell": {"a": 9.758, "b": 11.826, "c": 5.531, "beta": 106.26}, "sites": [["Sr", "4e", 0, 0.131, 0.25], ["Sn", "8f", 0.1793, 0.3903, 0.074], ["F", "8f", 0.1343, 0.1992, 0.9556], ["F", "8f", 0.142, 0.3145, 0.3831], ["F", "8f", 0.1463, 0.0321, 0.6404]], "relaxed_in": "r²SCAN", "starting_structure": "a calculated one from the Alexandria database"}, "ground_state": {"method": "r²SCAN", "program": "dft", "energy_above_hull_meV_per_atom": 38, "magnetic_order": "none"}, "notes_on_the_results": {"notes": ["The remaining notes are on the crystal's structure and ground state.", "The crystal lies 38 meV per atom above another structure of this formula, one built by analogy in space group P-1."]}, "run_times": {"this_property": ["r²SCAN single point with electric field gradients (18 atoms, 144 k-points): 12 s on 16 vCPUs (AMD EPYC)."]}}